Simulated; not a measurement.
{"formula": "Sb2Se3", "space_group": "Pnma", "property": "the band gap in the modified Becke–Johnson potential, a semilocal stand-in for a hybrid", "method": {"name": "the mBJ potential, starting from the crystal as relaxed in r²SCAN+rVV10", "program": "VASP 6.6.1", "run_in": "mBJ", "in_general": "Tran and Blaha's potential (2009) is made for gaps. It is self-consistent on the ground state's structure and magnetic order, without spin–orbit coupling. In our tests against measured gaps, it erred by 0.2 eV without bias for 29 common s–p semiconductors, where r²SCAN was 0.55 too low. mBJ averaged 0.7 too low for wide-gap insulators, 0.4 for empty d shells and 1.3 for copper(I). Open d shells can be far off. VASP gives the potential and its levels, and our own scripts find the band edges.", "caveats": ["The authors of mBJ fitted its two parameters to the measured band gaps of 23 solids, and this crystal may have been among them."]}, "structure": {"cell": {"a": 12.01, "b": 3.989, "c": 11.599}, "sites": [["Sb", "4c", 0.0302, 0.25, 0.1708], ["Sb", "4c", 0.3551, 0.25, 0.9615], ["Se", "4c", 0.053, 0.25, 0.6287], ["Se", "4c", 0.2105, 0.25, 0.306], ["Se", "4c", 0.372, 0.25, 0.5541]], "relaxed_in": "r²SCAN+rVV10", "starting_structure": "a measured one from the Crystallography Open Database"}, "values": {"band_gap_in_mBJ_in_eV": 1.25, "excess_of_the_least_direct_gap_over_the_band_gap_in_mBJ_in_eV": 0.05}, "notes_on_the_results": {"notes": ["Band gap in mBJ, by VASP, on the structure that r²SCAN+rVV10 gave: 1.25 eV, indirect, from a point near k = (0.39, 0, 0.11) to a point near k = (0, 0, 0.33). At their nearest, the two edges' k-points lie 0.24 Å⁻¹ apart. The least direct gap is 1.30 eV, at a point near k = (0, 0, 0.22). Here k is in the reciprocal axes of the conventional cell.", "The potential's strength c, which follows from the cell's mean of |∇ρ|/ρ, is 1.23. Becke and Johnson's own potential has c = 1.", "Band gap in r²SCAN+rVV10 itself, by our DFT code in the ground state: 1.11 eV, indirect, from a point near k = (0, 0, 0.18) to a point near k = (0, 0, 0.33)."]}, "run_times": {"this_calculation": ["VASP, mBJ ground state and band-edge search (20 atoms, 20 k-points): 8.1 min on 16 vCPUs (AMD EPYC)."]}}